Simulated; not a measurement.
{"formula": "CaYNi2In4", "space_group": "Amm2", "property": "optical response and colour of a metal", "method": {"name": "r²SCAN", "program": "dft", "known_error": "In our tests on 21 metals, its reflectance near 633 nm missed the measured one by 4 percentage points in the median, but by 19 to 28 in copper, TiN and AuAl₂, and in an earlier test by 38 in VN."}, "notes": ["The spectrum is that of independent particles, without local fields or spin–orbit coupling. The free electrons' damping isn't calculated, but taken as 0.1 eV. The transitions between bands are smeared by 0.1 eV, and their lifetimes, which would smooth peaks and dips, are left out.", "A reflectance is a flat surface's at normal incidence, and the colour is that of its mirror reflection in daylight. They and ε are means over polarisations. The film is free-standing and has that mean ε, and the sunlight is AM1.5G. The sphere is far smaller than the wavelength, and a value for a range is a mean over photon energy. The dip is the lowest clear local minimum from 390 to 750 nm, and its place is only rough.", "The lowest plasmon is taken as the first energy at which ε₁ rises through zero with an ε₂ under 2, or under 5 if that zero is sharp. The strongest peak of energy loss can lie far higher. Over 8 eV ε₁ often grazes zero, so the plasmon can be many eV wide, and another zero could have counted. Its energy hasn't been tested against measurement."], "structure": {"cell": {"a": 7.442, "b": 4.296, "c": 10.465}, "sites": [["Ca", "2a", 0, 0, 0], ["Y", "2b", 0.5, 0, 0.1275], ["Ni", "2a", 0, 0, 0.2791], ["Ni", "2b", 0.5, 0, 0.8481], ["In", "4c", 0.1992, 0, 0.712], ["In", "4c", 0.3015, 0, 0.4161]], "relaxed_in": "r²SCAN", "starting_structure": "a calculated one from the Open Quantum Materials Database"}, "values": {"unscreened_plasma_energy_of_free_electrons_eV": 3.98, "least_unscreened_plasma_energy_over_polarisations_eV": 3.72, "polarisation_of_plasmon_and_onset": "along b", "lowest_plasmon_eV": 12.32, "interband_onset_eV": null, "reflectance_percent": {"450 nm": 49, "550 nm": 53, "633 nm": 53, "650 nm": 53}, "permittivity_at_633_nm": {"ε1": -0.38, "ε2": 20}, "dip_in_reflectance": {"wavelength_nm": 440, "reflectance_percent": 48}, "interband_ε2": {"0.5 eV": 51, "0.75 eV": 36, "1 eV": 26, "1.25 eV": 21, "1.5 eV": 22, "2 eV": 19, "3 eV": 15, "5 eV": 7.2}, "plasmonic_quality_−ε1/ε2_at_633_nm": 0.02, "colour_CIELAB": {"L*": 78, "a*": -1, "b*": 3, "C*": 3}, "sunlight_absorbed_by_an_opaque_piece_percent": 43, "daylight_through_a_10_nm_film_percent": 25, "width_of_hyperbolic_range_eV": 0.0, "absorption_of_a_small_sphere_in_water_um2_per_um3": {"400 to 700 nm": 16, "700 to 1350 nm": 6.4}, "mean_interband_ε2_from_800_to_2500_nm": 29}, "ground_state": {"method": "r²SCAN", "program": "dft", "energy_above_hull_meV_per_atom": 22, "magnetic_order": "none"}, "notes_on_the_results": {"notes": ["The free electrons' plasma energy is 3.98 eV (3.7 along a, 4.4 along b and 3.7 along c). The plasmon is given for light polarised along b, where the crystal conducts best. That polarisation's ε₁ first rises through zero at 1.40 eV, but with an ε₂ of 17 that is too damped to count as a plasmon. The lowest zero that is sharp, or has little loss, is the plasmon at 12.32 eV.", "For light polarised along b, the ε₂ of the transitions between bands is already over 1 at 0.3 eV, the lowest energy that is looked at, so no onset is given. A clear window, in which it stays under 1 just above the plasmon, is looked for only where the plasmon lies under 5 eV.", "At 633 nm, by axis, ε is 2.9 + 14i along a, −1.4 + 18i along b and −2.6 + 28i along c. Depending on the polarisation, it reflects 45% along a, 53% along b and 61% along c, a contrast of 16 points.", "The absorption of a small sphere of it in water has no strong, clear peak between 0.5 and 5 eV, but rises to 76 μm² per μm³ by 5 eV. The sphere's plasmon needs ε₁ near −3.5 and a small ε₂.", "From 1.82 eV to 3.03 eV, ε₁ is negative for one polarisation and positive for another, and that is the widest of several such stretches. But to count as hyperbolic it has to be larger in size than ε₂ in both, and no such range is 0.05 eV wide. Within that stretch it comes nearest at 2.16 eV, where ε is 5.0 + 16i along a, −1.5 + 15i along b and −8.0 + 22i along c."]}, "run_times": {"this_property": ["r²SCAN single point with independent-particle optics (8 atoms, 400 k-points, 200-point k-mesh for the optics, 125 bands, k·p interpolation between the k-points): 2.1 min on 4 vCPUs (AMD EPYC)."]}}